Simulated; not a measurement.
{"step": "WO2* → WO* + O*", "face": "W(110)", "about": "Part of a network of reactions for the thermal atomic layer deposition of W on itself. The slab was cut from the crystal at rev-vdW-DF2's lattice (a = 3.172 Å), and is 6.7 Å thick, with its lowest 50% of atoms held. In rev-vdW-DF2's tests of this slab with Cl, CO and an adatom, a finer k-mesh than the energies' moved an energy of adsorption by up to 0.04 eV (2.1%), a wider cell (where the site was the same) by 0.010 eV (0.5%), and more held layers by 0.02 eV (0.8%), where the percentages are of those energies' mean size.", "method": "Plane-wave PAW DFT in our DFT code. rev-vdW-DF2 made the structures and vibrations, from starts that learned potentials proposed, and r²SCAN+rVV10, optB88-vdW and RPBE are single points on those structures. optB88-vdW is close kin to rev-vdW-DF2, so their agreement shows little, and RPBE has no dispersion, so it binds large fragments too weakly. A star marks what is adsorbed. Each fragment is alone in its cell on a clean face, where a film that grows is crowded and rough. Energies are electronic, with no zero-point energy unless they say so. The slab is W64, with its lowest 32 atoms held, in a cell of 1.14 nm² by 22.5 Å, with a dipole correction. Its k-mesh is 3×3 for structures and 3×3 for energies, which are extrapolated from a Gaussian smearing of 0.2 eV. Each energy had a search for lower electronic states. rev-vdW-DF2's also tested for a magnet, and the other methods have spin only where it found one. Wavenumbers are with the slab held still, so by the reduced mass the stretch of a bond to one of its atoms is too low, by up to about half where that atom is much the lighter. Reactants and products are each at their lowest found, and apart, from runs that aren't among those timed here. Free molecules and solids were relaxed in rev-vdW-DF2 too, in cells and meshes of their own, and each method has one cutoff for them and the slab. Atoms count as bonded within 1.22 times the sum of their covalent radii plus 0.1 Å, and hollows of different stacking aren't told apart.", "search": "The learned potential PET-MAD began 18 scans and 40 guesses with the bonds half made, and refined the lowest, which it also tried at 24 other places. Another learned potential climbed from 32 copies of the lowest tops. DFT tried 2 of the lowest paths, and a lower one may exist. Moves between sites and conformers are taken to be faster than the step. One calculator jumped between all these structures, which is the likely cause of any warning on its trajectory's energy.", "known_errors": ["Against 15 barriers of small molecules on Ru, Rh, Ir and NiAl, derived from measurements (three are those of functionals that match molecular beams, one of them RPBE), the mean absolute error was 0.41 eV (46% of the mean size) in rev-vdW-DF2, 0.50 (55%) in r²SCAN+rVV10, 0.35 (39%) in optB88-vdW and 0.16 (18%) in RPBE. On average rev-vdW-DF2 put the 7 from the gas 0.56 eV (77%) too low, the 5 splittings on the surface 0.29 eV (31%) too low and the 3 recombinations 0.28 eV (22%) too high. In rev-vdW-DF2, 29 differences between them of over 0.2 eV (0.87 on average) were 58% off, and 86% had the right sign. So rev-vdW-DF2 missed our pass mark (0.2 eV and 25%, with differences under 50% off and 85% right in sign). RPBE met it. Trends between faces are barely tested. No measured case had a halogen, a precursor or a large ligand, or was on Mo or a silicide.", "In all 26 whole reactions that were checked against tabulated enthalpies (of metal halides, carbonyls and RuO₄), all four methods put the way from the gaseous precursor to the film too far uphill, by a mean 1.6 to 1.9 eV a molecule (47% to 57% of the mean size). Their spread doesn't show this error, and how it's shared among the steps is unknown.", "A random 162 steps were searched again on PET-MAD alone, about three times as hard and from another seed. In rev-vdW-DF2 its top was over 0.1 eV lower (about 14% of a typical barrier) in 24, and that much higher in 11. Only 10 of the lower ones were converged saddles that lead to the products, and those were at most 0.5 eV lower.", "As a test of the program alone, VASP made r²SCAN+rVV10 single points on the same structures for 1099 steps of smaller fragments without spin. Its barriers differed from our DFT code's by a mean 0.004 eV (0.6% of their mean size), and by at most 0.03."], "outcome": "The top is a saddle that was converged on DFT's forces, with a negative curvature along its mode. DFT relaxations from its two sides gave the structures before and after it. Those could stop at 0.05 eV/Å, so either may be a shelf and no true minimum.", "top_above_the_reactants_eV": {"rev-vdW-DF2": 0.91, "r²SCAN+rVV10": 0.86, "optB88-vdW": 0.95, "RPBE": 1.16, "range": "0.30 eV, 31% of their mean size (0.09 eV without RPBE)"}, "top_above_the_free_molecule_eV": {"rev-vdW-DF2": -5.51, "r²SCAN+rVV10": -6.06, "optB88-vdW": -5.43, "RPBE": -4.18, "range": "1.88 eV, 36% of their mean size (0.63 eV without RPBE)", "signs": "agree"}, "reaction_energy_eV": {"rev-vdW-DF2": 0.2, "r²SCAN+rVV10": 0.16, "optB88-vdW": 0.25, "RPBE": 0.31, "range": "0.15 eV, 65% of their mean size (0.09 eV without RPBE)", "signs": "agree"}, "rates": {"about": "By transition-state theory, at kT/h over the highest in free energy of the top and the two sides, with no tunnelling, diffusion or count of equivalent paths. Where two fragments meet, a constant is per site, and is to be multiplied by both coverages. The adsorbate's atoms vibrate harmonically on a rigid slab, with imaginary modes and those under 50 cm⁻¹ raised to that, which understates the entropy of what is loosely bound.", "°C": [200, 300, 400], "forward": {"rev-vdW-DF2_zero_point_change_to_the_top_eV": -0.03, "rev-vdW-DF2_prefactor_over_the_top_at_300_°C_per_s": "6.3e+12", "log10_rate_constant_per_s": {"rev-vdW-DF2": [3.4, 5.0, 6.2], "r²SCAN+rVV10": [4.0, 5.5, 6.6], "optB88-vdW": [3.0, 4.7, 6.0], "RPBE": [0.7, 2.9, 4.4], "range": [3.3, 2.6, 2.2], "range_without_RPBE": [1.0, 0.8, 0.6]}}, "backward": {"rev-vdW-DF2_zero_point_change_to_the_top_eV": -0.03, "rev-vdW-DF2_prefactor_over_the_top_at_300_°C_per_s": "6.0e+12", "log10_rate_constant_per_s": {"rev-vdW-DF2": [5.5, 6.8, 7.7], "r²SCAN+rVV10": [5.6, 6.9, 7.8], "optB88-vdW": [5.6, 6.9, 7.8], "RPBE": [4.0, 5.5, 6.6], "range": [1.6, 1.4, 1.2], "range_without_RPBE": [0.1, 0.1, 0.1]}}, "from_the_gas": {"about": "Of an ideal gas that is trapped at every collision, and then either leaves or takes this step, on 15 sites a nm².", "collisions_per_site_and_s_at_10_Pa": [5500.0, 5000.0, 4600.0], "log10_chance_per_collision": {"rev-vdW-DF2": [0.0, 0.0, 0.0], "r²SCAN+rVV10": [0.0, 0.0, 0.0], "optB88-vdW": [0.0, 0.0, 0.0], "RPBE": [0.0, 0.0, 0.0], "range": [0.0, 0.0, 0.0], "range_without_RPBE": [0.0, 0.0, 0.0]}}}, "in_rev-vdW-DF2": {"apart": {"WO2*": "W to 4 W; O to 1 W (×2)", "WO*": "W to 4 W; O to 1 W", "O*": "O to 3 W"}, "along_the_path": {"before": {"eV_against_the_top_on_the_structures_mesh": -0.24, "parting_W1–O2_Å": 2.11, "bonded": "W to 4 W; O to 3 W; O to 1 W"}, "top": {"eV_against_the_top_on_the_structures_mesh": 0.0, "parting_W1–O2_Å": 2.29, "bonded": "W to 4 W; O to 3 W; O to 2 W"}, "after": {"eV_against_the_top_on_the_structures_mesh": -0.29, "parting_W1–O2_Å": 3.1, "bonded": "W to 4 W; O to 3 W; O to 2 W"}}, "at_the_top": {"bonds_to_the_slab_Å": {"W1–W(s)": [2.42, 2.48, 2.93, 3.37], "O2–W(s)": [2.13, 2.13, 2.23], "O3–W(s)": [2.1, 2.51]}, "own_bonds_Å": {"W1–O2": 2.29, "W1–O3": 1.91}, "bader_charge_e": -1.55, "bader_charges_e": {"W1": 0.7, "O2": -1.17, "O3": -1.08}, "work_function_eV": {"clean": 5.02, "with_it": 4.69}, "d_band_centre_of_the_bonded_atoms_when_clean_eV": 0.0, "largest_move_of_a_slab_atom_Å": 0.2, "wavenumbers_cm-1": "78i 81 124 184 298 320 355 409 574", "structure_Å": "W1 0.00 0.00 1.87; O2 -1.14 1.93 1.40; O3 0.39 -1.87 1.91; W(s) -0.63 -2.27 0.12; W(s) -1.62 0.26 0.01; W(s) 1.36 0.38 -0.10; W(s) 0.28 2.86 0.10; W(s) -2.49 2.90 0.08; W(s) 2.11 -2.28 0.12"}}, "notes": ["No barrier was sought between the gas and its adsorbed state."], "run_times": ["a search for a fragment's poses with the learned potential PET-MAD (67 atoms): 196 s on 16 vCPUs (AMD EPYC).", "a search for a step's saddles with the learned potential PET-MAD (67 atoms): 568 s on 16 vCPUs (AMD EPYC).", "rev-vdW-DF2 search for a saddle and its ends in our DFT code, with the learned potential PET-MAD choosing the steps (67 atoms): 968 s on 16 vCPUs (AMD EPYC).", "rev-vdW-DF2 relaxation of a slab in our DFT code (64 atoms): 78 s on 16 vCPUs (Intel Xeon).", "rev-vdW-DF2 single point on a slab in our DFT code, with a search for lower electronic states, 3 runs (64 to 67 atoms): 35 to 337 s each on 16 vCPUs (AMD EPYC).", "r²SCAN+rVV10 single point on a slab in our DFT code, with a search for lower electronic states, 2 runs (64 to 67 atoms): 154 to 196 s each on 16 vCPUs (Intel Xeon).", "optB88-vdW single point on a slab in our DFT code, with a search for lower electronic states, 2 runs (64 to 67 atoms): 75 to 179 s each on 16 vCPUs (AMD EPYC, Intel Xeon).", "RPBE single point on a slab in our DFT code, with a search for lower electronic states, 2 runs (64 to 67 atoms): 36 to 47 s each on 16 vCPUs (AMD EPYC).", "searches for saddles and their ends with a learned potential, and not DFT (67 atoms): 9 s on one shared H100.", "rev-vdW-DF2 force constants of an adsorbate by finite differences in our DFT code (67 atoms): 400 s on 16 vCPUs (AMD EPYC)."]}